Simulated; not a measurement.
{"formula": "Ca2CuGe6", "space_group": "Amm2", "property": "relaxed structure and formation energy", "method": {"name": "r²SCAN", "program": "dft", "known_error": "On alloys and other crystals with few anions or none in our tests, it missed measured formation enthalpies by 0.05 eV per atom and volumes by 1.5% on average. Its competing phases and elements may have used any of our builds. Put on one zero, their energies agreed within 0.13 meV per atom in nine of ten, but about one magnetic run in fifty ended in another state."}, "notes": ["A learned potential took the relaxation's first steps, and DFT finished it. No distortion of lower symmetry was looked for, except any that an order of spins or orbitals brings, so the crystal may be unstable against one.", "The hull is built from a list of measured and predicted phases of these elements, in the same method. Most of those were relaxed by a learned potential and then loosely by DFT, which in a few left the potential's cell as it was.", "In our tests the cohesive energies of 22 transition metals missed by 0.4 eV per atom on average, and a compound carries its elements' errors in proportion.", "The states at the Fermi level are averaged over about 0.1 eV.", "A label such as Ca1 counts that element's sites, in the structure's order.", "The formation energy is relative to fcc Ca, fcc Cu and diamond Ge.", "Our list of phases has no other structure of this formula, so none was compared."], "values": {"formation_energy_eV_per_atom": -0.282, "energy_above_hull_meV_per_atom": 113, "cohesive_energy_eV_per_atom": 3.76, "band_gap_eV": 0.0, "states_at_fermi_level_per_eV_per_atom": 0.33, "unenhanced_sommerfeld_coefficient_mJ_per_K2_per_mol_of_atoms": 0.78, "density_g_per_cm3": 5.25, "volume_Å3_per_atom": 20.37, "magnetic_order": "none", "dimensions_of_bonding": 3, "is_polar": true, "nearest_neighbours_Å": {"Cu–Ge": 2.37, "Ge–Ge": 2.47, "Ca–Ge": 3.08}, "neighbours": {"Ca1": "10 Ge at 3.08 to 3.32 Å and 4 Cu at 3.13 Å", "Ca2": "10 Ge at 3.08 to 3.31 Å", "Cu": "5 Ge (1 at 2.37, 2 at 2.40 and 2 at 2.44 Å) and 4 Ca at 3.13 Å", "Ge1 and Ge3": "2 Cu at 2.40 to 2.44 Å, 5 Ge (1 at 2.47 and 4 at 2.87 Å) and 2 Ca at 3.24 to 3.30 Å", "Ge2 and Ge4": "5 Ge (1 at 2.47 and 4 at 2.87 Å) and 2 Ca at 3.12 to 3.15 Å", "Ge5": "1 Cu at 2.37 Å, 2 Ge at 2.48 Å and 6 Ca (4 at 3.08 and 2 at 3.31 Å)", "Ge6": "2 Ge at 2.48 Å (107° apart) and 6 Ca (4 at 3.08 and 2 at 3.32 Å)"}, "shortest_distances_of_other_pairs_Å": {"Ca–Ca": 3.99, "Cu–Cu": 3.99}, "lowest_mixture_of_other_formulas": [{"formula": "Ca2CuGe3", "space_group": "Fmmm", "share_of_atoms": 0.667, "formation_energy_eV_per_atom": -0.593, "structure_is_from": "Alexandria"}, {"formula": "Ge", "share_of_atoms": 0.333}], "energy_above_that_mixture_meV_per_atom": 113}, "structure": {"cell": {"a": 4.122, "b": 3.988, "c": 22.309}, "sites": [["Ca", "2a", 0, 0, 0], ["Ca", "2a", 0, 0, 0.333], ["Cu", "2b", 0.5, 0, 0.5557], ["Ge", "2a", 0, 0, 0.6144], ["Ge", "2a", 0, 0, 0.7253], ["Ge", "2b", 0.5, 0, 0.1156], ["Ge", "2b", 0.5, 0, 0.2264], ["Ge", "2b", 0.5, 0, 0.4494], ["Ge", "2b", 0.5, 0, 0.8836]], "relaxed_in": "r²SCAN", "before_relaxation": {"source": "a calculated one from the Alexandria database", "space_group": "Amm2", "cell": {"a": 4.184, "b": 4.014, "c": 22.378}, "sites": [["Ca", "2a", 0, 0, 0], ["Ca", "2a", 0, 0, 0.3367], ["Cu", "2b", 0.5, 0, 0.5565], ["Ge", "2a", 0, 0, 0.6161], ["Ge", "2a", 0, 0, 0.7285], ["Ge", "2b", 0.5, 0, 0.1183], ["Ge", "2b", 0.5, 0, 0.2306], ["Ge", "2b", 0.5, 0, 0.4497], ["Ge", "2b", 0.5, 0, 0.8822]]}}, "notes_on_the_results": {"notes": ["No moments survive from a start with parallel spins."]}, "run_times": {"relaxation_and_ground_state": ["The learned potential PET-MAD, first guess at the structure, which DFT may not use (9 atoms): 13 s on 4 vCPUs (Intel Xeon).", "r²SCAN single point, 4 runs (9 atoms): from 10 s (60 k-points, spin-polarised) to 30 s (560 k-points) on 4 vCPUs (AMD EPYC), summing to 74 s.", "r²SCAN relaxation, 2 runs (9 atoms): 12 s (243 k-points, 5 steps) and 19 s (560 k-points, 4 steps) on 16 vCPUs (AMD EPYC).", "r²SCAN single point with band energies (9 atoms, 240 k-points, bands at 254 k-points): 23 s on 16 vCPUs (AMD EPYC).", "Together these used 20 vCPU-minutes."]}}